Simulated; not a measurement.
{"subject": "A step of wet etching: the Si–N bond of Si(CH₃)₃–NHSiH₃, attacked in water by two HF, with 3 further water molecules", "context": "The cluster is a free molecule that stands for one site of SiCN, with no lattice to hold it. The etchant is met in concentrated HF. Clusters and etchants are crossed systematically, so this needn't be a workable etch, and one step's rate isn't a film's etch rate.", "cluster_smiles": "C[Si:1](C)(C)[NH:2][SiH3]", "etchant_smiles": "[FH:3].F", "numbered_atoms": "1 is the centre, 2 leaves it, and 3 or an atom like it attacks. Protons on N, O, S and halogens are free to move, so the names are of the starting forms.", "total_charge": 0, "method": {"search": "A learned potential (OrbMol-v2), with a correction for the solvent that we fitted to DFT, searched at random for the complexes, intermediates and saddles, with protons passing directly or by way of the other molecules. It kept only paths on which the named etchant breaks the named bond, though a water may bind the centre too, and which leave the cluster's other bonds whole. So an attack by another of the molecules, on another bond or on a capping group may be faster. Most of that search ran on a quicker network that we taught to copy the potential, which then refined the lowest. All structures are closed shells, so no path by way of radicals, or of the solid's own electrons and holes, was searched.", "structures_and_vibrations": "B3LYP-D4 in PySCF, in a C-PCM continuum of water with SMD's radii (but at least 2 Å for metals), then converged the lowest candidates, followed each saddle downhill to both its ends by relaxations in short steps, and gave the vibrations, by differences of its forces. Its basis is def2-SVP on H to F, and def2-TZVP on heavier atoms without the main groups' f functions, with diffuse functions on N, chalcogens and halogens. Every structure, vibration and energy here is from DFT or beyond. ", "energies": "Final energies are single points by PySCF, in the def2-TZVPD basis with density fitting, in SMD's continuum of water at 25 °C, with SMD18's radii for Br and I and at least 2 Å for each metal. Elements past Kr have def2's scalar-relativistic core potentials, and there is no other relativity, no spin–orbit coupling and no counterpoise correction. The second continuum is C-PCM, with 1.2 times the van der Waals radii (1.32 Å for H, and at least 2.4 Å for metals) and no surface tensions. The values in a vacuum are on the same structures. There most ions with two or more negative charges don't bind their last electrons, which only the basis holds in. CCSD(T) is a composite estimate of its basis limit in a vacuum, with ωB97M-V's solvation energy added: Hartree–Fock in quadruple zeta, MP2's correlation extrapolated from triple and quadruple zeta (both by PySCF), and Psi4's DLPNO-CCSD(T) less its local MP2 in triple zeta, with its normal cut-offs, but for a tight one on pairs and looser ones on triples. The bases are jun-cc-pV(n+d)Z for H, B to F and Al to Cl, cc-pwCVnZ for the d block, and aug-cc-pwCVnZ less its highest diffuse shell for the heavier p block, with core potentials from Cu on. The d block's outer cores and the heavier p block's d shells are correlated, and other cores are frozen. On 14 small reactions of ours, the local approximation was 0.014 eV (0.6% of their mean size) from canonical CCSD(T) on average, and at most 0.04 eV (3%), and bound every complex a little too weakly.", "charges_and_bond_orders": "Charges, Wiberg's bond orders (both in intrinsic atomic orbitals) and frontier levels are ωB97M-V's in SMD. Atoms are numbered by their lines in that point's own structure, and angles are in degrees.", "free_energies": "A free energy adds to each method's energy the zero-point and thermal terms of a rigid rotor and harmonic oscillator, with Grimme's free-rotor entropy for soft modes, at 1 mol/L. Each state is the lowest arrangement that was found for it, with no symmetry number or entropy of conformers, so values are for one bond. Changes of conformer and of hydrogen bonds, the moves of protons away from an intermediate's centre or within the reactants' and products' complexes, and a metal's uptake of water are all taken to be fast.", "barriers_and_rates": "The barrier is the largest rise in free energy along the path, from the separate reactants, their complex, or any intermediate that is reached before that rise's top. B3LYP-D4, with estimated thermal terms, judges which minima off the path are so reached. But where such a minimum seemed deep enough to raise the barrier, and its way in lay within about 30 kJ/mol of that top, ωB97M-V at 25 °C settles it for all methods. Every method's barrier is along the path that is lowest by ωB97M-V, which needn't be its own lowest. Rates are Eyring's, with no tunnelling or recrossing. The continuum is that of pure water at 25 °C at every temperature, which is a rough stand-in for a hot or concentrated bath, and its own entropy is counted in the energy. Bringing molecules together costs a gas's entropy here, so a barrier from the separate reactants probably grows too fast with temperature, by roughly 15 kJ/mol in 100 K, and these rates give no reliable activation energy."}, "known_errors": "These calculations missed their check against measurements, in every method. On 31 measured rates of molecules in water, ωB97M-V's barriers are 13 kJ/mol (17%) off on average, which is over a hundredfold in rate. It orders 49 of 53 clearly different pairs of molecules' rates rightly, but its differences are about as far off as the measured ones are large. Against 19 etch rates of Si, Ge and their compounds, each taken as one site's barrier, it's 27 kJ/mol (30%) off, and orders only 16 of 21 clear pairs rightly, so it doesn't predict selectivities. Its 22 activation energies are 30 kJ/mol (51%) too low on average. No molecule tested an oxidation, fluoride's attack on Si, or any bond of Si or Ge but Si–O, and nothing tested HfO₂, ZrO₂, a low-k film or any III–V compound but AlN. For Si–N bonds, ωB97M-V's barriers are 38 kJ/mol (40%) too low on average against six etch rates of silicon nitride, and they wrongly make it faster than silica in dilute HF. In our own tests, three new searches in place of the one, with an earlier and less thorough way of following them up, moved 102 barriers by 4 kJ/mol (6%) on average, 13 of them by over 10, and by at most 26. Converging and vibrating the structures again in a triple-zeta basis on every atom moved 21 smaller cases' barriers by 1.2 kJ/mol (1.4%) on average, and by at most 4. The forces leave out the grid's response. Adding it, on a finer grid, moved 34 structures' free energies by 0.3 kJ/mol on average (0.4% of a typical barrier), and by at most 3.", "separate_reactants": {"about": "The zero of every level is the cluster alone at 1 mol/L, and the etchant together with its waters at 1 mol/L, each in the continuum. That leaves out the coming together of HF and HF from a dilute bath, whose free energy is +4 kJ/mol by ωB97M-V at 1 mol/L, from three waters round each.", "cluster": {"centre": "Si2", "centre's_charge": 1.53, "centre's_neighbours": [{"atoms": "Si2–N5", "group": "NH(Si), which leaves", "length_ang": 1.749, "bond_order": 0.78, "charge": -1.18, "hydrogen_bonds_accepted": 0}, {"atoms": "Si2–C1", "group": "CH₃", "length_ang": 1.871, "bond_order": 0.82, "charge": -0.91, "angle_from_the_leaving_atom": 110}, {"atoms": "Si2–C3", "group": "CH₃", "length_ang": 1.872, "bond_order": 0.82, "charge": -0.91, "angle_from_the_leaving_atom": 110}, {"atoms": "Si2–C4", "group": "CH₃", "length_ang": 1.87, "bond_order": 0.84, "charge": -0.91, "angle_from_the_leaving_atom": 107}], "highest_filled_eV": -9.234, "lowest_empty_eV": 1.017}, "etchant_with_its_waters": {"molecules": "2 HF + 3 H₂O", "highest_filled_eV": -11.835}}, "mechanism": "associative: the centre takes a new group, and the bond breaks afterwards", "lowest_path_found": [{"point": "the reactants' complex", "molecules": "Si₂C₃H₁₄N⁺ + HF₂⁻ + 3 H₂O", "free_energy_at_25_C_kJ_per_mol": {"ωB97M-V": 12.6, "PBE0-D3(BJ)": 11.9, "r²SCAN-D4": 12.5, "LC-ωPBE-D3(BJ)": 10.6, "ωB97M-V in C-PCM": 21.8}, "energy_without_thermal_terms_by_ωB97M-V_kJ_per_mol": -50.2, "centre": "Si2", "centre's_charge": 1.51, "centre's_neighbours": [{"atoms": "Si2–N5", "group": "NH₂(Si), which leaves", "length_ang": 1.854, "bond_order": 0.61, "charge": -0.95, "hydrogen_bonds_accepted": 0}, {"atoms": "Si2–C1", "group": "CH₃", "length_ang": 1.855, "bond_order": 0.88, "charge": -0.9, "angle_from_the_leaving_atom": 105}, {"atoms": "Si2–C3", "group": "CH₃", "length_ang": 1.856, "bond_order": 0.88, "charge": -0.9, "angle_from_the_leaving_atom": 106}, {"atoms": "Si2–C4", "group": "CH₃", "length_ang": 1.854, "bond_order": 0.88, "charge": -0.89, "angle_from_the_leaving_atom": 105}]}, {"point": "saddle 1", "what": "Between the two ends of its descents, Si2–F8 forms and H26 moves from F8 to F7.", "unstable_mode_per_cm": "136i", "that_mode_mostly_changes": ["Si2–F8"], "free_energy_at_25_C_kJ_per_mol": {"ωB97M-V": 31.6, "PBE0-D3(BJ)": 40.3, "r²SCAN-D4": 37.0, "LC-ωPBE-D3(BJ)": 34.8, "ωB97M-V in C-PCM": 38.8}, "energy_without_thermal_terms_by_ωB97M-V_kJ_per_mol": -29.4, "centre": "Si2", "centre's_charge": 1.49, "centre's_neighbours": [{"atoms": "Si2–N5", "group": "NH₂(Si), which leaves", "length_ang": 1.968, "bond_order": 0.48, "charge": -0.94, "hydrogen_bonds_accepted": 0}, {"atoms": "Si2–C1", "group": "CH₃", "length_ang": 1.87, "bond_order": 0.87, "charge": -0.88, "angle_from_the_leaving_atom": 97}, {"atoms": "Si2–C3", "group": "CH₃", "length_ang": 1.87, "bond_order": 0.87, "charge": -0.88, "angle_from_the_leaving_atom": 95}, {"atoms": "Si2–C4", "group": "CH₃", "length_ang": 1.866, "bond_order": 0.87, "charge": -0.88, "angle_from_the_leaving_atom": 95}, {"atoms": "Si2–F8", "group": "F", "length_ang": 2.267, "bond_order": 0.18, "charge": -0.61, "hydrogen_bonds_accepted": 1, "angle_from_the_leaving_atom": 178}], "other_changing_bonds": [{"atoms": "F7–H26", "length_ang": 1.098, "bond_order": 0.45}, {"atoms": "F8–H26", "length_ang": 1.189, "bond_order": 0.37}]}, {"point": "intermediate 1", "what": "an adduct", "molecules": "Si₂C₃H₁₄NF + HF + 3 H₂O", "free_energy_at_25_C_kJ_per_mol": {"ωB97M-V": 8.7, "PBE0-D3(BJ)": 24.3, "r²SCAN-D4": 18.5, "LC-ωPBE-D3(BJ)": 17.3, "ωB97M-V in C-PCM": 21.4}, "energy_without_thermal_terms_by_ωB97M-V_kJ_per_mol": -50.1, "centre": "Si2", "centre's_charge": 1.52, "centre's_neighbours": [{"atoms": "Si2–N5", "group": "NH₂(Si), which leaves", "length_ang": 2.295, "bond_order": 0.27, "charge": -0.96, "hydrogen_bonds_accepted": 0}, {"atoms": "Si2–C1", "group": "CH₃", "length_ang": 1.873, "bond_order": 0.85, "charge": -0.88, "angle_from_the_leaving_atom": 90}, {"atoms": "Si2–C3", "group": "CH₃", "length_ang": 1.88, "bond_order": 0.85, "charge": -0.88, "angle_from_the_leaving_atom": 85}, {"atoms": "Si2–C4", "group": "CH₃", "length_ang": 1.877, "bond_order": 0.85, "charge": -0.88, "angle_from_the_leaving_atom": 84}, {"atoms": "Si2–F7", "group": "F", "length_ang": 1.798, "bond_order": 0.42, "charge": -0.6, "hydrogen_bonds_accepted": 2, "angle_from_the_leaving_atom": 176}]}, {"point": "saddle 2", "what": "Between the two ends of its descents, Si2–N5 breaks.", "unstable_mode_per_cm": "65i", "that_mode_mostly_changes": ["Si2–N5"], "free_energy_at_25_C_kJ_per_mol": {"ωB97M-V": 8.6, "PBE0-D3(BJ)": 24.7, "r²SCAN-D4": 18.9, "LC-ωPBE-D3(BJ)": 18.1, "ωB97M-V in C-PCM": 21.0}, "energy_without_thermal_terms_by_ωB97M-V_kJ_per_mol": -49.6, "note": "By ωB97M-V, with the thermal terms, it lies under a neighbouring minimum, and so is no barrier from that side.", "centre": "Si2", "centre's_charge": 1.54, "centre's_neighbours": [{"atoms": "Si2–N5", "group": "NH₂(Si), which leaves", "length_ang": 2.417, "bond_order": 0.21, "charge": -0.97, "hydrogen_bonds_accepted": 0}, {"atoms": "Si2–C1", "group": "CH₃", "length_ang": 1.869, "bond_order": 0.86, "charge": -0.89, "angle_from_the_leaving_atom": 89}, {"atoms": "Si2–C3", "group": "CH₃", "length_ang": 1.877, "bond_order": 0.85, "charge": -0.88, "angle_from_the_leaving_atom": 83}, {"atoms": "Si2–C4", "group": "CH₃", "length_ang": 1.874, "bond_order": 0.86, "charge": -0.88, "angle_from_the_leaving_atom": 83}, {"atoms": "Si2–F7", "group": "F", "length_ang": 1.772, "bond_order": 0.45, "charge": -0.59, "hydrogen_bonds_accepted": 2, "angle_from_the_leaving_atom": 176}]}, {"point": "the products' complex", "molecules": "SiC₃H₉F + SiH₆N⁺ + F⁻ + 3 H₂O", "free_energy_at_25_C_kJ_per_mol": {"ωB97M-V": -35.2, "PBE0-D3(BJ)": -30.2, "r²SCAN-D4": -36.7, "LC-ωPBE-D3(BJ)": -31.0, "ωB97M-V in C-PCM": -26.7}, "energy_without_thermal_terms_by_ωB97M-V_kJ_per_mol": -94.8, "centre": "Si2", "centre's_charge": 1.64, "centre's_neighbours": [{"atoms": "Si2–N5", "group": "NH₃(Si), which leaves", "length_ang": 3.908, "bond_order": 0, "charge": -0.81, "hydrogen_bonds_accepted": 0}, {"atoms": "Si2–C1", "group": "CH₃", "length_ang": 1.854, "bond_order": 0.85, "charge": -0.92}, {"atoms": "Si2–C3", "group": "CH₃", "length_ang": 1.854, "bond_order": 0.85, "charge": -0.92}, {"atoms": "Si2–C4", "group": "CH₃", "length_ang": 1.855, "bond_order": 0.85, "charge": -0.92}, {"atoms": "Si2–F7", "group": "F", "length_ang": 1.671, "bond_order": 0.57, "charge": -0.58, "hydrogen_bonds_accepted": 2}]}], "barrier": {"at_25_C_kJ_per_mol": {"ωB97M-V": 31.6, "PBE0-D3(BJ)": 40.3, "r²SCAN-D4": 37.0, "LC-ωPBE-D3(BJ)": 34.8, "ωB97M-V in C-PCM": 38.8}, "range_over_the_methods_kJ_per_mol": 8.7, "that_range_as_percent_of_ωB97M-V's_barrier": 28, "by_ωB97M-V_it_runs": "from the separate reactants to saddle 1", "its_parts_by_ωB97M-V_kJ_per_mol": {"energy_in_a_vacuum": 11.3, "the_continuum": -40.7, "zero_point_energy": 10.1, "thermal_enthalpy": 2.8, "minus_T_times_entropy": 48.1}, "the_same_rise_by_the_structures'_B3LYP-D4_kJ_per_mol": 42.3}, "rates": [{"celsius": 25, "barrier_by_ωB97M-V_kJ_per_mol": 31.6, "log10_of_the_rate_per_second_with_1_mol_per_L_of_etchant_with_its_parts_together": {"ωB97M-V": 7.3, "PBE0-D3(BJ)": 5.7, "r²SCAN-D4": 6.3, "LC-ωPBE-D3(BJ)": 6.7, "ωB97M-V in C-PCM": 6.0}}, {"celsius": 80, "barrier_by_ωB97M-V_kJ_per_mol": 41.3, "log10_of_the_rate_per_second_with_1_mol_per_L_of_etchant_with_its_parts_together": {"ωB97M-V": 6.8, "PBE0-D3(BJ)": 5.5, "r²SCAN-D4": 6.0, "LC-ωPBE-D3(BJ)": 6.3, "ωB97M-V in C-PCM": 5.7}}], "net_reaction": {"about": "That bond's reaction with the neutral reagent, between separate molecules in the continuum with no explicit water, each at 1 mol/L but for water, which is pure. Against eight measured equilibria, ωB97M-V's net reactions are 28 kJ/mol (109%) too favourable for the four in which HF replaces a borate's OH, and 6 (47%) off on average for the rest. Against the NBS tables (Wagman et al., J. Phys. Chem. Ref. Data 11, Suppl. 2, 1982), ωB97M-V in SMD hydrates a lone HF 14 kJ/mol (43%) too weakly, and a water 4 kJ/mol (16%) too strongly, which by itself makes the side with HF too high.", "smiles": "C[Si](C)(C)N[SiH3] + F >> C[Si](C)(C)F + N[SiH3]", "free_energy_at_25_C_kJ_per_mol": {"ωB97M-V": -83.9, "PBE0-D3(BJ)": -78.3, "r²SCAN-D4": -87.9, "LC-ωPBE-D3(BJ)": -78.2, "CCSD(T)": -80.8, "ωB97M-V in C-PCM": -85.0}, "energy_without_thermal_terms_by_ωB97M-V_kJ_per_mol": -78.6}, "other_saddles_or_held_points": {"about": "These are the structures' own B3LYP-D4 energies, with no thermal terms, above the reactants' complex. None is on the paths above.", "list": [{"between": ["the reactants' complex", "the products' complex"], "is_a_saddle": true, "energy_kJ_per_mol": 49.3, "changing_bonds_ang": ["Si–N 1.95", "Si–F 2.36", "F–H 1.21", "F–H 1.27", "O–H 1.15", "O–H 1.10"]}]}, "starts_in_the_search": 11757, "series": ["Si–NHSiH₃, with NH₂ or CH₃ on the centre, in which what changes is the number of CH₃ groups on the centre", "Si(CH₃)₃–NHSiH₃ with each etchant"], "structures_ang": {"the separate cluster": ["C 1.220 1.126 -1.463", "Si 0.318 -0.114 -0.391", "C 1.239 -1.742 -0.429", "C -1.441 -0.344 -0.982", "N 0.229 0.483 1.251", "Si -1.137 0.736 2.265", "H 2.236 1.312 -1.075", "H 1.318 0.758 -2.498", "H 0.686 2.090 -1.490", "H 1.328 -2.123 -1.461", "H 2.259 -1.625 -0.025", "H 0.721 -2.505 0.175", "H -1.993 -1.062 -0.353", "H -1.440 -0.737 -2.013", "H -1.998 0.608 -0.987", "H 1.128 0.674 1.697", "H -2.109 1.698 1.678", "H -1.903 -0.513 2.536", "H -0.661 1.278 3.564"], "the reactants' complex": ["C 2.924 0.366 -0.339", "Si 1.467 -0.028 0.739", "C 1.816 -1.323 2.022", "C 0.649 1.481 1.439", "N 0.211 -0.782 -0.398", "Si 0.456 -2.469 -1.018", "F -0.420 0.879 -2.460", "F -1.235 2.815 -1.523", "O -2.772 -0.578 -2.320", "O -2.783 2.137 0.601", "O -2.436 -0.554 0.517", "H 3.355 -0.541 -0.790", "H 3.708 0.851 0.266", "H 2.639 1.058 -1.147", "H 0.892 -1.626 2.541", "H 2.509 -0.910 2.774", "H 2.287 -2.221 1.592", "H -0.238 1.214 2.033", "H 1.358 2.011 2.096", "H 0.340 2.171 0.639", "H -0.731 -0.749 0.070", "H 1.888 -2.612 -1.344", "H 0.050 -3.378 0.070", "H -0.395 -2.623 -2.213", "H -0.843 1.922 -1.965", "H 0.076 -0.133 -1.218", "H -2.787 -0.683 -1.348", "H -1.952 -0.067 -2.478", "H -2.380 2.535 1.387", "H -2.213 2.426 -0.148", "H -2.838 -1.005 1.274", "H -2.600 0.416 0.648"], "saddle 1": ["C -0.316 -2.058 -2.142", "Si 0.010 -0.721 -0.877", "C -0.967 0.873 -0.904", "C 1.637 -0.774 0.036", "N -1.021 -1.526 0.594", "Si -2.817 -1.639 0.475", "F 2.243 2.145 -2.191", "F 1.138 0.190 -2.620", "O -0.433 0.051 2.899", "O 0.331 2.529 2.017", "O 2.557 2.652 0.426", "H -1.026 -1.705 -2.907", "H 0.619 -2.325 -2.654", "H -0.731 -2.972 -1.689", "H -0.405 1.694 -1.367", "H -1.245 1.179 0.115", "H -1.897 0.739 -1.482", "H 1.836 -1.805 0.372", "H 2.478 -0.445 -0.588", "H 1.594 -0.134 0.930", "H -0.790 -0.981 1.459", "H -3.354 -0.331 0.892", "H -3.269 -2.718 1.380", "H -3.168 -1.942 -0.926", "H 2.431 2.451 -0.531", "H 1.711 1.208 -2.400", "H -0.155 0.951 2.592", "H -1.232 0.203 3.426", "H 1.126 2.552 1.426", "H -0.626 -2.461 0.758", "H 0.545 3.128 2.747", "H 3.196 1.991 0.733"], "intermediate 1": ["C 1.885 1.170 -1.265", "Si 0.448 0.138 -0.653", "C 0.470 -0.500 1.116", "C -1.084 0.093 -1.737", "N -0.521 2.013 0.248", "Si 0.250 2.879 1.581", "F 1.113 -1.397 -1.312", "F -2.535 -2.224 0.624", "O -3.022 0.527 1.241", "O 3.436 -2.412 -0.244", "O -0.759 -3.272 -0.701", "H 2.153 0.849 -2.285", "H 2.769 1.006 -0.627", "H 1.681 2.250 -1.290", "H -0.485 -0.333 1.633", "H 1.255 0.024 1.687", "H 0.700 -1.575 1.158", "H -1.988 -0.134 -1.153", "H -1.242 1.067 -2.226", "H -0.986 -0.671 -2.523", "H -0.678 2.617 -0.565", "H 1.717 2.870 1.385", "H -0.216 4.287 1.647", "H -0.104 2.181 2.835", "H -1.122 -3.633 -1.525", "H -2.980 0.573 2.208", "H -1.800 -2.625 0.068", "H -2.796 -0.399 1.031", "H 3.325 -2.313 0.714", "H -1.445 1.651 0.528", "H 2.607 -2.052 -0.620", "H -0.044 -2.654 -0.976"], "saddle 2": ["C 1.897 1.167 -1.271", "Si 0.481 0.100 -0.679", "C 0.482 -0.489 1.103", "C -1.067 0.098 -1.735", "N -0.548 2.073 0.266", "Si 0.220 2.938 1.588", "F 1.130 -1.415 -1.327", "F -2.520 -2.235 0.628", "O -3.039 0.509 1.254", "O 3.432 -2.509 -0.239", "O -0.763 -3.300 -0.712", "H 2.161 0.875 -2.301", "H 2.787 0.999 -0.642", "H 1.675 2.243 -1.268", "H -0.484 -0.326 1.599", "H 1.249 0.057 1.676", "H 0.725 -1.560 1.168", "H -1.967 -0.111 -1.138", "H -1.209 1.076 -2.222", "H -0.995 -0.667 -2.523", "H -0.698 2.655 -0.562", "H 1.682 2.990 1.354", "H -0.284 4.330 1.716", "H -0.068 2.200 2.837", "H -1.137 -3.652 -1.536", "H -2.979 0.551 2.220", "H -1.794 -2.641 0.067", "H -2.797 -0.412 1.036", "H 3.314 -2.412 0.718", "H -1.463 1.686 0.535", "H 2.618 -2.125 -0.621", "H -0.042 -2.693 -0.990"], "the products' complex": ["C -0.562 1.112 1.918", "Si -1.185 -0.628 1.759", "C -1.578 -1.421 3.387", "C -2.546 -0.803 0.510", "N 0.723 -0.562 -1.651", "Si 0.848 -1.524 -3.180", "F 0.096 -1.495 1.126", "F 2.860 0.745 -0.971", "O 2.858 -0.459 1.378", "O 1.503 2.955 -0.923", "O -0.821 1.811 -1.798", "H 0.277 1.171 2.630", "H -0.221 1.497 0.944", "H -1.369 1.769 2.282", "H -2.420 -0.893 3.865", "H -0.715 -1.374 4.071", "H -1.866 -2.477 3.258", "H -2.239 -0.404 -0.470", "H -2.835 -1.859 0.384", "H -3.436 -0.242 0.842", "H 1.646 -0.067 -1.396", "H 1.226 -0.560 -4.231", "H -0.477 -2.126 -3.426", "H 1.890 -2.543 -2.951", "H 0.466 -1.131 -0.832", "H 0.022 0.215 -1.722", "H 1.979 -0.871 1.391", "H 2.887 0.016 0.508", "H 2.087 2.143 -0.943", "H 1.928 3.593 -1.515", "H -1.008 2.078 -2.711", "H -0.020 2.333 -1.534"]}, "run_times": ["search by a learned potential (OrbMol-v2) plus a model of solvation (32 atoms): 775 s on 32 vCPUs (AMD EPYC).", "convergence of saddles, with the descents to their ends, by B3LYP-D4 in C-PCM water, in PySCF, 3 runs (32 atoms): 668 to 937 s each on 8 vCPUs (AMD EPYC).", "relaxation of the lowest candidates by B3LYP-D4 in C-PCM water, in PySCF, 4 runs (32 atoms): 45 to 1,950 s each on 8 vCPUs (AMD EPYC).", "vibrations by B3LYP-D4 in C-PCM water, in PySCF, 5 runs (32 atoms): 675 to 1,216 s each on 32 vCPUs (AMD EPYC, Intel Xeon).", "def2-TZVPD single points in PySCF, in four functionals in SMD water, and in ωB97M-V also in C-PCM and a vacuum, 11 runs (2 to 32 atoms): 11 to 1,784 s each on 4 vCPUs (AMD EPYC, Intel Xeon).", "search by a learned potential (OrbMol-v2) plus a model of solvation, 3 runs (13 to 19 atoms): 19 to 159 s each on 16 vCPUs (AMD EPYC, Intel Xeon).", "relaxation of the lowest candidates by B3LYP-D4 in C-PCM water, in PySCF, 5 runs (2 to 19 atoms): 12 to 205 s each on 4 vCPUs (AMD EPYC).", "vibrations by B3LYP-D4 in C-PCM water, in PySCF (19 atoms): 231 s on 16 vCPUs (AMD EPYC).", "vibrations by B3LYP-D4 in C-PCM water, in PySCF, 4 runs (2 to 14 atoms): 7 to 202 s each on 4 vCPUs (AMD EPYC).", "search by a learned potential (OrbMol-v2) plus a model of solvation, 2 runs (2 to 7 atoms): 11 to 22 s each on 4 vCPUs (AMD EPYC)."]}